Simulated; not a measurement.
{"formula": "Sr2Au17", "space_group": "R-3m", "property": "electric field gradients and quadrupole couplings", "method": {"name": "r²SCAN", "program": "dft", "known_error": "These runs use's own PAW data, which differ from the ground state's."}, "notes": ["The gradients are for atoms at rest. Vzz is the tensor's principal value of largest size. A coupling is the size of eQVzz/h, for the isotope's tabulated quadrupole moment Q (Stone, IAEA, INDC(NDS)-0833, 2021). A site's number counts its element's sites in the structure's order.", "Spin–orbit coupling is left out, which can move the gradients at and beside Au. In our tests it moved some heavy elements' by next to nothing, and Bi's in Bi₂Se₃ by over half."], "caution": "Some of these results are doubtful; see the notes after them.", "values": {"sites": {"Sr": {"Vzz_1e21_V_per_m2": 2.18, "asymmetry": 0.0, "isotope": "87Sr", "quadrupole_coupling_size_MHz": 16.1, "highest_NQR_line_MHz": 2.68}, "Au1": {"Vzz_1e21_V_per_m2": 8.16, "asymmetry": 0.0, "Vzz_axis": "along c (towards a neighbouring Au)", "isotope": "197Au", "quadrupole_coupling_size_MHz": 108, "highest_NQR_line_MHz": 54.0}, "Au2": {"Vzz_1e21_V_per_m2": 14.1, "asymmetry": 0.76, "Vzz_axis": "at 71° to its shortest bond (to Au)", "isotope": "197Au", "quadrupole_coupling_size_MHz": 186, "highest_NQR_line_MHz": 102}, "Au3": {"Vzz_1e21_V_per_m2": -20.6, "asymmetry": 0.13, "Vzz_axis": "at 26° to its shortest bond (to Au)", "isotope": "197Au", "quadrupole_coupling_size_MHz": 273, "highest_NQR_line_MHz": 137}, "Au4": {"Vzz_1e21_V_per_m2": -21.1, "asymmetry": 0.56, "Vzz_axis": "at right angles to c", "isotope": "197Au", "quadrupole_coupling_size_MHz": 279, "highest_NQR_line_MHz": 147}}}, "structure": {"cell": {"a": 9.676, "c": 14.015}, "sites": [["Sr", "6c", 0, 0, 0.3392], ["Au", "6c", 0, 0, 0.1013], ["Au", "9d", 0.5, 0, 0.5], ["Au", "18f", 0.3085, 0, 0], ["Au", "18h", 0.1647, 0.8353, 0.4885]], "relaxed_in": "r²SCAN", "starting_structure": "a calculated one from the Alexandria database"}, "ground_state": {"method": "r²SCAN", "program": "dft", "energy_above_hull_meV_per_atom": 0, "magnetic_order": "none"}, "notes_on_the_results": {"notes": ["By Löwdin's projections in the DFT code, Au2's d orbitals hold 9.73 electrons, and dxy + dx²−y² − (dxz + dyz)/2 − dz² is −0.02, with z along the axis of Vzz; Au3's d orbitals hold 9.77 electrons, and dxy + dx²−y² − (dxz + dyz)/2 − dz² is +0.03, with z along the axis of Vzz; Au4's d orbitals hold 9.74 electrons, and dxy + dx²−y² − (dxz + dyz)/2 − dz² is +0.03, with z along the axis of Vzz. These counts move charge from anions to cations, so they compare only between sites with like neighbours, and to about 0.03 electron. A positive imbalance makes Vzz more positive, but uneven p orbitals, which aren't counted, often outweigh it.", "The gradient at Au1, Au2, Au3 and Au4 is less sure than the known error says. Those of linear gold(I) were 11 to 38% too small, and those of square-planar gold(III) up to 1.9 mm/s off, most of all where the measured one is near zero.", "At Sr, a coarser mesh of k-points may change the gradient by up to a quarter, or by 0.04 × 10²¹ V/m² where it is small."]}, "run_times": {"this_property": ["r²SCAN single point with electric field gradients (19 atoms, 9×9×9 k-mesh): 1.8 min on 16 vCPUs (Intel Xeon).", "r²SCAN single point with electric field gradients on a coarser k-mesh as a check (19 atoms, 256 k-points): 54 s on 4 vCPUs (Intel Xeon).", "r²SCAN single point (19 atoms, 256 k-points): 35 s on 16 vCPUs (Intel Xeon).", "Together these used 41 vCPU-minutes."]}}